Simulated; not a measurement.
{"formula": "La7RuCl12", "space_group": "R-3", "property": "electric field gradients and quadrupole couplings", "method": {"name": "r²SCAN+rVV10", "program": "dft", "known_error": "In our tests on 74 crystals, none a known magnet or with a U, 83 quadrupole couplings lay typically 10% from the measured ones, but small ones can be far off, and in four salts with nearly degenerate d orbitals Fe's Mössbauer splittings were mostly 1.6 to 3 times too large."}, "notes": ["The gradients are for atoms at rest. Vzz is the tensor's principal value of largest size. A coupling is the size of eQVzz/h, for the isotope's tabulated quadrupole moment Q (Stone, IAEA, INDC(NDS)-0833, 2021). A site's number counts its element's sites in the structure's order.", "The gradients are those of the magnetic state, whose order, uneven filling of the orbitals or slight distortion can give a site a gradient or an asymmetry that the structure's symmetry forbids. Where it makes a site's atoms differ, the largest is given. An NQR line leaves out the hyperfine field of that order, which would split it.", "The remaining notes are on the crystal's structure and ground state.", "r²SCAN+rVV10 can choose the wrong magnetic order, or give one to a crystal that really has none."], "caution": "The crystal's structure or ground state is in some doubt; see the notes after the results.", "values": {"sites": {"La1": {"Vzz_1e21_V_per_m2": -1.69, "asymmetry": 0.0, "isotope": "139La", "quadrupole_coupling_size_MHz": 8.43, "highest_NQR_line_MHz": 1.81}, "La2": {"Vzz_1e21_V_per_m2": -5.37, "asymmetry": 0.19, "isotope": "139La", "quadrupole_coupling_size_MHz": 26.7, "highest_NQR_line_MHz": 5.71}, "Ru": {"Vzz_1e21_V_per_m2": -3.18, "asymmetry": 0.0, "isotope": "101Ru", "quadrupole_coupling_size_MHz": 35.4, "highest_NQR_line_MHz": 10.6}, "Cl1": {"Vzz_1e21_V_per_m2": -3.41, "asymmetry": 0.79, "Vzz_axis": "at 88° to its shortest bond (to La)", "isotope": "35Cl", "quadrupole_coupling_size_MHz": 6.74, "highest_NQR_line_MHz": 3.7}, "Cl2": {"Vzz_1e21_V_per_m2": -1.12, "asymmetry": 0.17, "Vzz_axis": "at 73° to its shortest bond (to La)", "isotope": "35Cl", "quadrupole_coupling_size_MHz": 2.2, "highest_NQR_line_MHz": 1.11}}}, "structure": {"cell": {"a": 14.895, "c": 9.845}, "sites": [["La", "3a", 0, 0, 0], ["La", "18f", 0.0337, 0.165, 0.3304], ["Ru", "3b", 0, 0, 0.5], ["Cl", "18f", 0.0294, 0.5773, 0.16], ["Cl", "18f", 0.0399, 0.184, 0.8506]], "relaxed_in": "r²SCAN+rVV10", "starting_structure": "a calculated one from the Alexandria database"}, "ground_state": {"method": "r²SCAN+rVV10", "program": "dft", "energy_above_hull_meV_per_atom": 88, "magnetic_order": "antiferromagnetic", "kind_of_order_is_decided_in_this_method": false}, "notes_on_the_results": {"notes": ["By Löwdin's projections, Cl1's p orbital along the axis of Vzz holds 1.88 electrons, and the two across it 1.79 each on average; Cl2's p orbital along the axis of Vzz holds 1.82 electrons, and the two across it 1.81 each on average. These counts move charge from anions to cations, so they compare only between sites with like neighbours, and to about 0.03 electron. In our tests an imbalance of under 0.2 electron followed the gradient poorly.", "The remaining notes are on the crystal's structure and ground state.", "The crystal's relaxation moved far from the starting structure.", "Against the structure on which the magnetic orders were first compared, the lowest one's relaxation shifts atoms by up to 0.06 Å.", "In r²SCAN+rVV10, a gap as narrow as this crystal's is often half the real one, or less."]}, "run_times": {"this_property": ["r²SCAN+rVV10 single point with electric field gradients (40 atoms, 81 k-points, spin-polarised): 3.8 min on 16 vCPUs (Intel Xeon).", "r²SCAN+rVV10 single point (40 atoms, 81 k-points, spin-polarised): 3.0 min on 16 vCPUs (Intel Xeon).", "Together these used 1.8 vCPU-hours."]}}